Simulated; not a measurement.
{"formula": "Sc11Nb3O24", "space_group": "P1", "property": "point defect", "of": {"defect": "W on Nb's site", "site": ["Nb", "1a", 0.5113, 0.3189, 0.6517]}, "method": {"name": "HSE06 supercell at one k-point, with the atoms held where r²SCAN left them after a search in PBEsol, and corrected for its size", "program": "VASP 6.6.1, with our DFT code for the band gap and the permittivities, and pydefect 0.10.1 for the correction"}, "notes": ["VASP then ran HSE06 on four of the defect's structures and on the perfect cell, with the atoms held. Those are the states that were stable in r²SCAN or might become so, with any other spin that lay lowest in PBEsol but that neither of the two could hold, and the hybrid hasn't tested any other charge. The valence-band top is the perfect cell's highest level, moved by r²SCAN's step from its k-point to the true top, and the gap of 4.5 eV is HSE06's by our DFT code.", "The remaining notes are on the crystal's structure and ground state.", "In a wide-gap oxide of Ti, V, Nb, Ta, Mo or W, the gap in r²SCAN is typically 0 to 15% below the measured edge of absorption, by our tests."], "caution": "Some of these results are doubtful; see the notes after them.", "structure": {"cell": {"a": 6.071, "b": 6.115, "c": 23.563, "alpha": 92.93, "beta": 92.93, "gamma": 99.26}, "sites": [["Sc", "1a", 0, 0, 0], ["Sc", "1a", 0.0055, 0.8263, 0.1546], ["Sc", "1a", 0.0232, 0.6618, 0.3032], ["Sc", "1a", 0.0427, 0.3941, 0.5692], ["Sc", "1a", 0.0479, 0.1536, 0.8674], ["Sc", "1a", 0.2276, 0.7498, 0.687], ["Sc", "1a", 0.234, 0.5146, 0.9823], ["Sc", "1a", 0.2733, 0.8998, 0.5533], ["Sc", "1a", 0.2733, 0.4138, 0.1175], ["Sc", "1a", 0.3013, 0.6387, 0.8267], ["Sc", "1a", 0.477, 0.0064, 0.9364], ["Sc", "1a", 0.4869, 0.7766, 0.2312], ["Sc", "1a", 0.5118, 0.5088, 0.4986], ["Sc", "1a", 0.5145, 0.1569, 0.8043], ["Sc", "1a", 0.5517, 0.6571, 0.3664], ["Sc", "1a", 0.7315, 0.2608, 0.1857], ["Sc", "1a", 0.7381, 0.0229, 0.4815], ["Sc", "1a", 0.7719, 0.4114, 0.0548], ["Sc", "1a", 0.8048, 0.1451, 0.326], ["Sc", "1a", 0.8108, 0.91, 0.6149], ["Sc", "1a", 0.9805, 0.5099, 0.4354], ["Sc", "1a", 0.9827, 0.2716, 0.7312], ["Nb", "1a", 0.2561, 0.2452, 0.2491], ["Nb", "1a", 0.2724, 0.0849, 0.404], ["Nb", "1a", 0.5113, 0.3189, 0.6517], ["Nb", "1a", 0.5437, 0.8928, 0.0755], ["Nb", "1a", 0.7535, 0.7491, 0.7492], ["Nb", "1a", 0.7675, 0.5817, 0.9041], ["O", "1a", 0.0245, 0.6197, 0.7584], ["O", "1a", 0.0499, 0.5076, 0.8791], ["O", "1a", 0.0536, 0.7042, 0.608], ["O", "1a", 0.0845, 0.3039, 0.0453], ["O", "1a", 0.1282, 0.1694, 0.172], ["O", "1a", 0.1532, 0.1177, 0.3217], ["O", "1a", 0.1628, 0.7614, 0.3865], ["O", "1a", 0.1593, 0.8335, 0.2342], ["O", "1a", 0.1938, 0.6028, 0.5061], ["O", "1a", 0.2252, 0.2024, 0.946], ["O", "1a", 0.2327, 0.407, 0.6796], ["O", "1a", 0.2357, 0.3003, 0.7982], ["O", "1a", 0.2945, 0.865, 0.0103], ["O", "1a", 0.2966, 0.9541, 0.8564], ["O", "1a", 0.3054, 0.7625, 0.1238], ["O", "1a", 0.3386, 0.536, 0.2941], ["O", "1a", 0.3734, 0.4078, 0.4135], ["O", "1a", 0.388, 0.0683, 0.4811], ["O", "1a", 0.4028, 0.0089, 0.6422], ["O", "1a", 0.4027, 0.3687, 0.5769], ["O", "1a", 0.4438, 0.8414, 0.7572], ["O", "1a", 0.4663, 0.6496, 0.9218], ["O", "1a", 0.4731, 0.4564, 0.1962], ["O", "1a", 0.4883, 0.555, 0.0481], ["O", "1a", 0.5304, 0.1952, 0.1043], ["O", "1a", 0.5327, 0.1291, 0.2585], ["O", "1a", 0.5559, 0.0115, 0.3788], ["O", "1a", 0.5919, 0.8156, 0.5481], ["O", "1a", 0.6299, 0.6677, 0.6707], ["O", "1a", 0.6456, 0.3273, 0.7331], ["O", "1a", 0.6525, 0.6142, 0.822], ["O", "1a", 0.6539, 0.2591, 0.8876], ["O", "1a", 0.6823, 0.0989, 0.0081], ["O", "1a", 0.6976, 0.9175, 0.1693], ["O", "1a", 0.7291, 0.71, 0.446], ["O", "1a", 0.7413, 0.8057, 0.296], ["O", "1a", 0.791, 0.3635, 0.505], ["O", "1a", 0.8019, 0.4606, 0.3561], ["O", "1a", 0.8102, 0.2613, 0.632], ["O", "1a", 0.8316, 0.0376, 0.7946], ["O", "1a", 0.852, 0.8461, 0.0719], ["O", "1a", 0.8632, 0.9067, 0.9145], ["O", "1a", 0.8897, 0.568, 0.9808], ["O", "1a", 0.9134, 0.488, 0.1365], ["O", "1a", 0.9455, 0.3479, 0.2563], ["O", "1a", 0.9725, 0.1528, 0.421], ["O", "1a", 0.9734, 0.9499, 0.6994], ["O", "1a", 0.998, 0.0534, 0.5482]], "relaxed_in": "r²SCAN", "starting_structure": "a calculated one from the Materials Project"}, "values": {"stable_charges": null, "transition_levels": null}, "ground_state": {"method": "r²SCAN", "program": "our DFT code", "energy_above_hull_meV_per_atom": 12, "magnetic_order": "none"}, "notes_on_the_results": {"notes": ["Charges from +1 to −1 were calculated, in a supercell of 228 atoms whose images lie 9.3 Å apart. There, at one mean-value k-point, away from Γ, VASP relaxed 13 defect structures with PBEsol, and then, with r²SCAN, the best at each charge that the defect held. A relaxation stops, often at its first step in the second functional, once it is predicted to gain under 4 meV more in the first or 8 meV in the second, and that gain is counted. One that runs out of steps may have up to 50 meV left. The size correction (after Kumagai and Oba) uses a static permittivity of 24 to 32 by axis. Of three sites it is on the one that is lowest at a charge of +1, by 0.47 and 0.72 eV in PBEsol. Its other charges were started only there, and on another site its levels may differ. Of the six sites that Nb has, only three were calculated.", "Its levels in HSE06 aren't settled, since not every run finished soundly.", "Counting from the valence-band top, the study from r²SCAN's energies, in the same gap, has (+1/0) at 3.55 eV; (0/−1) at 4.30 eV. Not all of that study's levels are settled.", "These further numbers aren't settled. A state at a charge of −1 isn't counted, since a carrier is held only weakly or loosely, and a distortion that wasn't calculated might trap it. If it is counted, then by HSE06's own states, at +1, 0 and −1, (+1/0) lies 1.06 eV below the conduction-band bottom, and (0/−1) lies 0.25 eV below the conduction-band bottom. The energy of so spread an electron depends on the cell. At its one k-point, the perfect crystal's lowest empty level lies 0.00 eV above the conduction-band bottom, and the electron gains up to 0.05 eV by exchange with itself.", "Another form of this crystal is 4 meV per atom lower, so this one may be unstable to a distortion that this supercell can't hold."], "on_the_method": {"known_error": "Twenty donors' levels were 0.13 eV from measured ones on average, but the eight deeper than 0.1 eV were 0.3 off and the worst 1.2."}}, "run_times": {"this_property": ["Our DFT code, r²SCAN single point (76 atoms, 16 k-points): 23 s on 16 vCPUs (AMD EPYC).", "Our DFT code, HSE06 single point with band energies (76 atoms, 9 k-points, bands at 4 k-points): 12 min on 32 vCPUs (AMD EPYC).", "Our DFT code, r²SCAN single point with band energies (76 atoms, 30 k-points, bands at 4 k-points): 50 s on 16 vCPUs (AMD EPYC).", "Our DFT code, r²SCAN DFPT Γ-point phonons, permittivity and Born charges with their ground state (76 atoms, 16 k-points, further k-points of its own for the field's response): 90 min on 16 vCPUs (AMD EPYC).", "pydefect, finite-size charge corrections, 16 runs: 3 to 5 s each on 4 vCPUs, summing to 54 s.", "Its runs, timed or not, include those on the perfect crystal, and the semilocal search for the defect's structures."]}}